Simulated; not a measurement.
{"formula": "Sb2Se", "space_group": "P-3m1", "property": "phonon-limited electrical resistivity", "method": {"name": "An attempt at harmonic phonons and their coupling to the electrons by linear response in r²SCAN, without spin–orbit coupling", "program": "dft", "known_error": "In our tests, several metals that have been made had an imaginary phonon in PBEsol, and of the 48 that didn't, three had one in r²SCAN."}, "notes": ["The second relaxation and the linear response have no dispersion forces."], "caution": "The crystal's structure or ground state is in some doubt; see the notes after the results.", "structure": {"cell": {"a": 4.173, "c": 17.314}, "sites": [["Sb", "2c", 0, 0, 0.3368], ["Sb", "2d", "1/3", "2/3", 0.1031], ["Sb", "2d", "1/3", "2/3", 0.4276], ["Se", "1a", 0, 0, 0], ["Se", "2d", "1/3", "2/3", 0.8112]], "relaxed_in": "r²SCAN+rVV10", "starting_structure": "a calculated one, made by putting other elements into a structure from the Materials Project or the Crystallography Open Database and relaxing it with the learned potential PET-OMat"}, "values": {"resistivity_300K_microohm_cm": null}, "ground_state": {"method": "r²SCAN+rVV10", "program": "dft", "energy_above_hull_meV_per_atom": 20, "magnetic_order": "none"}, "notes_on_the_results": {"notes": ["No value is given. In r²SCAN it has an imaginary harmonic phonon, of 2.6i meV at q = (0.5, 0, 0) in the reciprocal axes of the cell that is given. The crystal may distort, or be held by its atoms' own motion, or the functional may be wrong. A mode this small can also come from too few k-points. In that phonon, Sb has 63% of the atoms' mean square displacement and Se 37%. That displacement is 56% along c and 44% in the plane of a and b. Of the mean square motion between Sb and its nearest neighbours (Sb and Se), 73% is along the bonds and the rest across them. The run stops at the first phonon past about 2.5i meV, so any that it hadn't reached may be more strongly imaginary. There were 2 runs, in which the phonons' mesh, the k-points and the Fermi surface's mesh stood for supercells of the following widths. At 13, 38 and 100 Å, some phonons came out imaginary between the calculated wavevectors. At 17, 33 and 100 Å, a calculated phonon was imaginary, at 2.6i meV. For the linear response, the crystal was first relaxed again in r²SCAN, where its volume is 4.1% larger, its cell's proportions change by 4% and its atoms move by up to 0.11 Å.", "The remaining notes are on the crystal's structure and ground state.", "The ground state's bands, in r²SCAN+rVV10, touch or overlap only slightly, and that functional can close a real gap."]}, "run_times": {"this_property": ["r²SCAN single point (9 atoms, 36 k-points): 4 s on 4 vCPUs (AMD EPYC 9R45).", "r²SCAN relaxation, 3 runs (9 atoms): from 19 s (225 k-points, 6 steps) to 40 s (98 k-points, 9 steps) on 4 vCPUs, summing to 97 s.", "r²SCAN DFPT electron–phonon coupling with its ground state, Boltzmann resistivity and Eliashberg equations, stopped early after an imaginary phonon, 2 runs (9 atoms): 13 min (128 k-points, 16-point q-mesh) and 73 min (243 k-points, 9-point q-mesh) on 60 vCPUs.", "Together these used 86 vCPU-hours."]}}